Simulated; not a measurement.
{"formula": "ScHf3Fe4", "space_group": "R-3m", "property": "plasma frequency and Fermi velocity", "method": {"name": "r²SCAN", "program": "The DFT code and BoltzTraP2 26.3.1", "known_error": "In our tests on 28 metals, its plasma frequencies missed the measured ones by 13% in the median and were mostly too high, most of all in the magnets Fe and FeSn, at 1.7 and 2.6 times the measured."}, "notes": ["BoltzTraP2 interpolated the bands from 512 irreducible k-points. The sums over the Fermi surface are at 300 K, without spin–orbit coupling. The plasma frequency is Drude's, unscreened. All electrons are taken to have one mean free path λ, which isn't calculated. Correlations that make electrons heavier are left out.", "The remaining notes are on the crystal's structure and ground state.", "r²SCAN puts the magnetic metals Cr, Fe and Co too low in energy beside many of their compounds, so one that has been made can seem unstable, most of all where that element is among its competing phases."], "structure": {"cell": {"a": 4.402, "c": 21.557}, "sites": [["Sc", "3a", 0, 0, 0], ["Hf", "3b", 0, 0, 0.5], ["Hf", "6c", 0, 0, 0.2513], ["Fe", "6c", 0, 0, 0.1263], ["Fe", "6c", 0, 0, 0.3763]], "relaxed_in": "r²SCAN", "starting_structure": "a calculated one from the Alexandria database"}, "values": {"plasma_frequency_eV": 4.54, "rms_fermi_velocity_1e5_m_per_s": 6.81, "resistivity_times_mean_free_path_1e-16_ohm_m2": 16.2, "lowest_plasma_frequency_eV": 4.53, "highest_plasma_frequency_eV": 4.54, "resistivity_times_mean_free_path_along_best_axis_1e-16_ohm_m2": 16.2, "resistivity_times_mean_free_path_along_worst_axis_1e-16_ohm_m2": 16.3}, "ground_state": {"method": "r²SCAN", "program": "dft", "energy_above_hull_meV_per_atom": 120, "magnetic_order": "none"}, "notes_on_the_results": {"notes": ["The plasma frequency is 4.54 eV in the ab plane and 4.53 along c, with a root mean square of 4.54. On their own k-mesh, these sums have 0.26 states per eV and atom at the Fermi level.", "The resistivity times λ is 16.2 × 10⁻¹⁶ Ω m² in the ab plane and 16.3 along c, with a harmonic mean of 16.2."]}, "run_times": {"this_property": ["r²SCAN single point with band energies, 2 runs (8 atoms, 392 k-points): 22 s (bands at 169 k-points) and 23 s (bands at 88 k-points) on 4 vCPUs (AMD EPYC).", "r²SCAN single point with band energies, 3 runs (8 atoms, 392 k-points): from 13 s to 14 s (both of those: bands at 320 k-points) on 16 vCPUs (AMD EPYC), summing to 41 s.", "BoltzTraP2, band interpolation and Boltzmann transport, 3 runs (8 atoms, 4 bands): from 7 s (88 irreducible k-points) to 8 s (512 irreducible k-points) on 4 vCPUs (AMD EPYC), summing to 22 s.", "Together these used 15 vCPU-minutes."]}}